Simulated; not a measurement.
{"material": "RuAl(110) on AlF₃(01−12) (rhombohedral trifluoride structure)", "family": "metal films on oxides and halides", "design": {"metal": "RuAl(110)", "substrate": "AlF3(01-12)"}, "interface": "RuAl(110) on AlF₃(01−12) (rhombohedral trifluoride structure)", "metal_structure": "caesium chloride", "model": "A clean film on a clean face, at 0 K. It is strained to a common cell with at least six of its atoms to a layer, and never to a smaller one or a multiple of that, even where the two lattices match, so it usually meets the face at many different sites. The work of adhesion is the work to part them, or twice the metal's surface energy if that is less. The contact angle follows from it by the Young–Dupré equation.", "method": "r²SCAN+rVV10 with PAW at 450 eV, in the DFT code. The learned potential PET-MAD searched for the face's reconstruction and the film's placing, and DFT relaxed the lowest that it found, with the ceramic's lower half held and the film's outer layers rigid. There is no dipole correction. Each material's crystal and surface energy, and an insulator's band edges, were calculated once beforehand, and aren't among this design's timed runs.", "check_against_measurements": {"summary": "The work of adhesion was compared with published wetting, mostly read at second hand (Harding 1970, Ogino 1973, Li 1992, Gladkikh 2015, and others). Nearly all is of liquid drops, whose works were divided by 0.78, the median ratio of the liquids' measured tensions to the calculated surface energies. On 46 pairs, changes were 0.73 J/m² off, against 0.84 for predicting none, but changes of substrate alone were no better than predicting none, and Fe, Co and Ni on silica came out about 1 J/m² too low. So the least change is supported only for a change of metal. A single contact angle, fitted to all pairs, does better, at 0.60. Pairs that reacted in the laboratory were left out, though some are allowed here, such as Ti on MgO. The angle was not scored, and the height and the barrier are unchecked. Three pairs that were found later, on Y₂O₃ and BaTiO₃, were missed by 0.4 to 0.6 J/m², and leave those figures nearly as they are. Only 16 of the listed crystals were compared, so the rest are unchecked, as are films of Sb, Bi and compounds.", "properties": {"work of adhesion": {"bar": "missed, with an error in a change of 0.73 J/m² where at most 0.45 was allowed, and 73% of signs right where 80% were needed", "least_change_taken_as_resolved": "0.8 J/m²"}}, "failed": {"a work of adhesion's change between two substrates": "an error in a change of 0.68 J/m², against a bar of 0.45 and 0.60 for predicting no change"}}, "warnings": ["This face is polar, so half of its outermost plane was moved to the slab's other side. A real one may be compensated otherwise.", "The film is perfectly ordered, and none of its elements is let gather at a face. Its contact angle is only formal."], "work_of_adhesion_J_per_m2": 0.42, "work_to_part_J_per_m2": 0.42, "work_to_part_before_sides_relax_J_per_m2": 0.51, "work_to_part_by_PET_MAD_J_per_m2": 0.34, "contact_angle_degrees": 148, "metal_surface_energy_J_per_m2": 2.7, "ceramic_surface_energy_mean_of_both_faces_J_per_m2": 1.2, "first_layer_above_highest_ceramic_atom_angstrom": 2.15, "first_layer_to_nearest_ceramic_atom": {"Al–F": {"least_angstrom": 2.0, "mean_angstrom": 3.05}, "Al–Al": {"least_angstrom": 3.68, "mean_angstrom": 4.13}, "Ru–F": {"least_angstrom": 2.28, "mean_angstrom": 3.06}, "Ru–Al": {"least_angstrom": 3.86, "mean_angstrom": 4.14}}, "in_the_top_angstrom_of_a_cell_of_the_bare_face": "1 F", "area_angstrom2": 72.1, "film_principal_strains": [-0.0123, -0.0299], "angle_as_laid_between_film_shortest_in_plane_bond_and_face_shortest_repeat_degrees": 19.1, "k_mesh": [5, 2, 1], "electron_barrier_with_HSE06_edges_eV": 2.01, "ceramic_HSE06_gap_on_its_mesh_eV": 10.71, "barrier_range_over_the_middle_atoms_eV": 1.21, "barrier_definition": "The bulk's HSE06 conduction edge, lined up on the electrostatic potential at the slab's middle atoms, less the slab's r²SCAN+rVV10 Fermi level. The range is the span of those atoms' line-ups. That span is between single sites of a thin, relaxed slab, and isn't the mean's error. In 173 test designs the innermost atoms alone moved the mean by at most about 0.25 eV.", "bulk_HSE06_and_r2SCAN_edges_seconds_on_16_CPUs": 45, "crystals": ["AlF₃ is indexed in R-3c, with a = 4.802 Å, c = 12.491 Å, as DFT relaxed it. It started from the Crystallography Open Database's entry 1000467, which PET-MAD relaxed first.", "RuAl is indexed in Pm-3m, with a = 2.977 Å, as DFT relaxed it. It started from the Crystallography Open Database's entry 1527371, which PET-MAD relaxed first."], "structure_relaxed_by_PET_MAD": {"cell_angstrom": [[0.0, 5.002, 0.0], [-14.405, 0.0, 0.0], [0.0, 0.0, 29.935]], "elements": ["F", "F", "F", "F", "F", "F", "F", "F", "F", "Al", "Al", "Al", "Al", "Al", "Al", "F", "F", "F", "F", "F", "F", "F", "F", "F", "F", "F", "F", "F", "F", "F", "F", "F", "F", "Al", "Al", "Al", "Al", "Al", "Al", "F", "F", "F", "F", "F", "F", "F", "F", "F", "F", "F", "F", "F", "F", "F", "F", "F", "F", "Al", "Al", "Al", "Al", "Al", "Al", "F", "F", "F", "F", "F", "F", "F", "F", "F", "Al", "Al", "Al", "Al", "Al", "Al", "Ru", "Ru", "Ru", "Ru", "Ru", "Ru", "Al", "Al", "Al", "Al", "Al", "Al", "Ru", "Ru", "Ru", "Ru", "Ru", "Ru", "Al", "Al", "Al", "Al", "Al", "Al", "Ru", "Ru", "Ru", "Ru", "Ru", "Ru", "Al", "Al", "Al", "Al", "Al", "Al", "Ru", "Ru", "Ru", "Ru", "Ru", "Ru"], "positions_angstrom": [[-6.719, 2.199, 5.5], [-1.917, 2.199, 5.5], [-11.52, 2.199, 5.5], [-8.314, 0.629, 6.813], [-3.512, 0.629, 6.813], [-13.115, 0.629, 6.813], [-8.71, 3.173, 6.856], [-3.908, 3.173, 6.856], [-13.511, 3.173, 6.856], [-9.601, 4.584, 7.382], [-4.8, 4.584, 7.382], [-14.403, 4.584, 7.382], [-7.235, 2.1, 7.082], [-2.433, 2.1, 7.082], [-12.036, 2.1, 7.082], [-6.246, 3.596, 7.564], [-1.445, 3.596, 7.564], [-11.048, 3.596, 7.564], [-5.834, 0.99, 7.54], [-1.032, 0.99, 7.54], [-10.636, 0.99, 7.54], [-7.662, 2.004, 8.924], [-2.861, 2.004, 8.924], [-12.464, 2.004, 8.924], [-9.056, 4.514, 9.027], [-4.255, 4.514, 9.027], [-13.858, 4.514, 9.027], [-5.759, 2.928, 10.357], [-0.957, 2.928, 10.357], [-10.56, 2.928, 10.357], [-6.245, 0.427, 10.357], [-1.443, 0.427, 10.357], [-11.046, 0.427, 10.357], [-7.202, 1.911, 10.707], [-2.401, 1.911, 10.707], [-12.004, 1.911, 10.707], [-9.603, 4.412, 10.707], [-4.802, 4.412, 10.707], [0.0, 4.412, 10.707], [-8.166, 3.377, 11.119], [-3.362, 3.378, 11.116], [-12.971, 3.377, 11.114], [-8.635, 0.889, 11.113], [-3.827, 0.886, 11.118], [-13.437, 0.886, 11.114], [-5.288, 4.336, 12.504], [-0.458, 4.323, 12.535], [-10.099, 4.298, 12.51], [-6.625, 1.814, 12.408], [-1.83, 1.798, 12.42], [-11.496, 1.817, 12.452], [-8.187, 0.276, 13.819], [-3.42, 0.297, 13.99], [-13.024, 0.326, 14.07], [-8.671, 2.678, 13.921], [-3.863, 2.7, 13.822], [-13.45, 2.746, 14.001], [-9.618, 4.23, 14.271], [-4.863, 4.194, 14.264], [-0.07, 4.238, 14.313], [-7.191, 1.709, 14.038], [-2.403, 1.734, 14.051], [-11.98, 1.757, 14.124], [-6.332, 3.148, 14.563], [-1.539, 3.171, 14.61], [-11.084, 3.183, 14.659], [-5.891, 0.677, 14.652], [-1.093, 0.711, 14.654], [-10.647, 0.712, 14.623], [-9.02, 4.222, 15.871], [-4.362, 3.979, 15.874], [-14.051, 4.125, 16.002], [-4.332, 0.909, 18.156], [-1.942, 2.556, 18.141], [-6.739, 4.205, 18.16], [-11.533, 0.843, 18.114], [-9.138, 2.482, 18.136], [-13.936, 4.2, 17.972], [-4.32, 3.39, 18.015], [-1.94, 0.078, 18.08], [-6.737, 1.701, 18.081], [-11.532, 3.331, 18.08], [-9.16, 0.001, 18.017], [-13.922, 1.696, 18.08], [-5.522, 2.549, 20.176], [-3.141, 4.204, 20.172], [-7.95, 0.849, 20.172], [-12.734, 2.529, 20.189], [-10.331, 4.199, 20.174], [-15.141, 0.874, 20.188], [-3.136, 1.712, 20.23], [-15.126, 3.381, 20.191], [-5.539, 0.043, 20.228], [-10.336, 1.689, 20.221], [-7.934, 3.352, 20.223], [-12.747, 0.022, 20.191], [-4.335, 0.866, 22.33], [-1.935, 2.533, 22.33], [-6.736, 4.201, 22.33], [-11.538, 0.866, 22.33], [-9.137, 2.533, 22.33], [-13.938, 4.201, 22.33], [-4.335, 3.367, 22.33], [-1.935, 0.032, 22.33], [-6.736, 1.7, 22.33], [-11.538, 3.367, 22.33], [-9.137, 0.032, 22.33], [-13.938, 1.7, 22.33], [-5.536, 2.533, 24.435], [-3.135, 4.201, 24.435], [-7.936, 0.866, 24.435], [-12.738, 2.533, 24.435], [-10.337, 4.201, 24.435], [-15.139, 0.866, 24.435], [-3.135, 1.7, 24.435], [-15.139, 3.367, 24.435], [-5.536, 0.032, 24.435], [-10.337, 1.7, 24.435], [-7.936, 3.367, 24.435], [-12.738, 0.032, 24.435]]}, "structure_relaxed_by_DFT": {"cell_angstrom": [[0.0, 5.002, 0.0], [-14.405, 0.0, 0.0], [0.0, 0.0, 29.935]], "elements": ["F", "F", "F", "F", "F", "F", "F", "F", "F", "Al", "Al", "Al", "Al", "Al", "Al", "F", "F", "F", "F", "F", "F", "F", "F", "F", "F", "F", "F", "F", "F", "F", "F", "F", "F", "Al", "Al", "Al", "Al", "Al", "Al", "F", "F", "F", "F", "F", "F", "F", "F", "F", "F", "F", "F", "F", "F", "F", "F", "F", "F", "Al", "Al", "Al", "Al", "Al", "Al", "F", "F", "F", "F", "F", "F", "F", "F", "F", "Al", "Al", "Al", "Al", "Al", "Al", "Ru", "Ru", "Ru", "Ru", "Ru", "Ru", "Al", "Al", "Al", "Al", "Al", "Al", "Ru", "Ru", "Ru", "Ru", "Ru", "Ru", "Al", "Al", "Al", "Al", "Al", "Al", "Ru", "Ru", "Ru", "Ru", "Ru", "Ru", "Al", "Al", "Al", "Al", "Al", "Al", "Ru", "Ru", "Ru", "Ru", "Ru", "Ru"], "positions_angstrom": [[-6.719, 2.199, 5.5], [-1.917, 2.199, 5.5], [-11.52, 2.199, 5.5], [-8.314, 0.629, 6.813], [-3.512, 0.629, 6.813], [-13.115, 0.629, 6.813], [-8.71, 3.173, 6.856], [-3.908, 3.173, 6.856], [-13.511, 3.173, 6.856], [-9.601, 4.584, 7.382], [-4.8, 4.584, 7.382], [-14.403, 4.584, 7.382], [-7.235, 2.1, 7.082], [-2.433, 2.1, 7.082], [-12.036, 2.1, 7.082], [-6.246, 3.596, 7.564], [-1.445, 3.596, 7.564], [-11.048, 3.596, 7.564], [-5.834, 0.99, 7.54], [-1.032, 0.99, 7.54], [-10.636, 0.99, 7.54], [-7.662, 2.004, 8.924], [-2.861, 2.004, 8.924], [-12.464, 2.004, 8.924], [-9.056, 4.514, 9.027], [-4.255, 4.514, 9.027], [-13.858, 4.514, 9.027], [-5.759, 2.928, 10.357], [-0.957, 2.928, 10.357], [-10.56, 2.928, 10.357], [-6.245, 0.427, 10.357], [-1.443, 0.427, 10.357], [-11.046, 0.427, 10.357], [-7.202, 1.911, 10.707], [-2.401, 1.911, 10.707], [-12.004, 1.911, 10.707], [-9.603, 4.412, 10.707], [-4.802, 4.412, 10.707], [0.0, 4.412, 10.707], [-8.16, 3.387, 11.066], [-3.357, 3.387, 11.067], [-12.963, 3.387, 11.063], [-8.644, 0.898, 11.06], [-3.838, 0.896, 11.065], [-13.445, 0.896, 11.063], [-5.279, 4.323, 12.46], [-0.451, 4.32, 12.48], [-10.083, 4.303, 12.461], [-6.67, 1.819, 12.404], [-1.868, 1.803, 12.404], [-11.513, 1.819, 12.422], [-8.193, 0.292, 13.766], [-3.419, 0.298, 13.867], [-13.022, 0.325, 13.941], [-8.661, 2.703, 13.857], [-3.858, 2.708, 13.79], [-13.444, 2.749, 13.907], [-9.609, 4.234, 14.24], [-4.845, 4.204, 14.24], [-0.045, 4.233, 14.276], [-7.203, 1.718, 14.082], [-2.413, 1.732, 14.075], [-11.989, 1.753, 14.124], [-6.308, 3.163, 14.52], [-1.51, 3.174, 14.532], [-11.072, 3.189, 14.564], [-5.87, 0.676, 14.576], [-1.079, 0.696, 14.57], [-10.642, 0.707, 14.539], [-9.012, 4.223, 15.82], [-4.296, 4.035, 15.825], [-13.979, 4.13, 15.925], [-4.329, 0.902, 18.134], [-1.92, 2.571, 18.106], [-6.723, 4.203, 18.127], [-11.528, 0.827, 18.075], [-9.125, 2.472, 18.118], [-13.931, 4.184, 17.92], [-4.298, 3.383, 18.011], [-1.915, 0.091, 18.107], [-6.73, 1.703, 18.086], [-11.537, 3.314, 18.094], [-9.158, -0.01, 17.996], [-13.92, 1.68, 18.105], [-5.509, 2.545, 20.196], [-3.133, 4.2, 20.2], [-7.946, 0.841, 20.186], [-12.726, 2.521, 20.23], [-10.32, 4.193, 20.199], [-15.131, 0.874, 20.238], [-3.121, 1.71, 20.216], [-15.116, 3.381, 20.184], [-5.53, 0.039, 20.216], [-10.334, 1.681, 20.207], [-7.925, 3.346, 20.211], [-12.739, 0.014, 20.178], [-4.327, 0.863, 22.321], [-1.926, 2.53, 22.321], [-6.728, 4.198, 22.321], [-11.529, 0.863, 22.321], [-9.128, 2.53, 22.321], [-13.93, 4.198, 22.321], [-4.327, 3.364, 22.322], [-1.926, 0.029, 22.322], [-6.728, 1.696, 22.322], [-11.529, 3.364, 22.322], [-9.128, 0.029, 22.322], [-13.93, 1.696, 22.322], [-5.527, 2.53, 24.426], [-3.126, 4.198, 24.426], [-7.928, 0.863, 24.426], [-12.73, 2.53, 24.426], [-10.329, 4.198, 24.426], [-15.13, 0.863, 24.426], [-3.126, 1.696, 24.427], [-15.13, 3.364, 24.427], [-5.527, 0.029, 24.427], [-10.329, 1.696, 24.427], [-7.928, 3.364, 24.427], [-12.73, 0.029, 24.427]]}, "run_times": ["search of a film's placings with PET-MAD (120 atoms): 75 s on 16 vCPUs (AMD EPYC).", "r²SCAN+rVV10 relaxation of a slab, 5 runs (48 to 120 atoms): 58 to 214 s each on 16 vCPUs (AMD EPYC, Intel Xeon).", "r²SCAN+rVV10 levels of a slab (120 atoms): 61 s on 16 vCPUs (Intel Xeon)."]}